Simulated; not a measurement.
{"formula": "Bi2ZnFeO6", "space_group": "P4mm", "property": "magnetocrystalline anisotropy and orbital moments", "method": {"name": "r²SCAN with spin–orbit coupling, by second variation with a local stand-in for r²SCAN's exchange–correlation kernel in the spins' response", "program": "dft", "known_error": "On 20 ferromagnetic metals in our tests, given their measured structures and orders, it had the measured easy direction for 15 and the anisotropy constant within a factor of two for 10, but another order can reverse its sign."}, "notes": ["The finest k-mesh has 1,152 points, with 145 empty bands and a smearing of 0.1 eV.", "In the calculated order, spins are opposed in all of the Fe–Fe pairs at 4.77 Å and in none at 5.21 Å. The real crystal's pattern can be another.", "An element's sites are numbered as they come in the structure.", "The remaining notes are on the crystal's structure and ground state.", "r²SCAN+U can choose the wrong magnetic order, or give one to a crystal that really has none."], "caution": "The crystal's structure or ground state is in some doubt; see the notes after the results.", "structure": {"cell": {"a": 5.205, "c": 4.771}, "sites": [["Bi", "2c", 0.5, 0, 0], ["Zn", "1a", 0, 0, 0.4616], ["Fe", "1b", 0.5, 0.5, 0.4149], ["O", "1a", 0, 0, 0.858], ["O", "1b", 0.5, 0.5, 0.8047], ["O", "4d", 0.2561, 0.2561, 0.2935]], "relaxed_in": "r²SCAN+U (U = 2.5 eV on Fe)", "starting_structure": "a calculated one from the Alexandria database"}, "values": {"anisotropy_constant_MJ_per_m3": null}, "ground_state": {"method": "r²SCAN+U", "program": "dft", "energy_above_hull_meV_per_atom": 101, "magnetic_order": "antiferromagnetic"}, "notes_on_the_results": {"notes": ["None of the figures below is given as a value, since it is an oxide or a halide that comes out as a metal, which is often false and then spoils the anisotropy.", "Spin–orbit coupling is added to the collinear state by second variation. In r²SCAN the spin moments within atomic spheres are Fe ±3.10, O1 ±0.05, O2 ±0.31 μB. This calculation leaves out the U, so its moments and gap differ from the ground state's. The magnetic atoms are taken to be those of Fe.", "The spins come out lying in the plane at right angles to c. Along c they cost 0.0284 meV per magnetic atom more, so K = −0.0352 MJ/m³, to within about 0.0097 from the k-points and their smearing.", "Orbital moments within atomic spheres, in second variation, with the spins along c and then along a, and positive where parallel to the atom's spin: Fe −0.002 and 0.012; O2 0.000 and 0.003 μB.", "The remaining notes are on the crystal's structure and ground state.", "The Fe ions lie on a symmetry axis and, by a rough count from the net moment, may have their d level partly filled, and no run started from a Jahn–Teller distortion that alternates from ion to ion. So r²SCAN+U could have missed a gap that needs such a distortion, or an order of the orbitals or charges.", "The crystal comes out as a metal with its U, which suits insulators: a U favours moments, and an order of charges or orbitals that would open a gap can be missed."]}, "run_times": {"this_property": ["r²SCAN single point with force-theorem magnetic anisotropy, 2 runs (20 atoms, 144 k-points, spin-polarised): 87 s and 3.8 min (1,152-point k-mesh for the non-self-consistent bands) on 16 vCPUs.", "pymatgen, Ewald sums of magnetic dipoles: 1 s on 4 vCPUs (Intel Xeon).", "Together these used 84 vCPU-minutes."]}}